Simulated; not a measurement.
{"series": "surface segregation, as the dopant changes (its sublattice: anion sites; crystal: GaP; face: (001)-2×2; cover: H)", "what_changes": "the dopant", "about": "These values are gathered from the members' own records, and the series may have further members that aren't given here. A pair of members is compared in the methods that have both. The methods disagree on it if two put it in opposite orders, each by more than any stated margin, and it's otherwise too close to tell if one is within that margin. Signs are counted likewise. A percentage is null where the mean size is within the margin. Agreement between methods doesn't show that they're right.", "quantities": [{"quantity": "the segregation energy from a deep layer to the lowest site in the outermost layer of the atoms that it replaces, with any cover left in place, in eV", "methods_and_checks": ["Plane-wave PAW DFT on slabs in the DFT code, with no zero-point terms. The structures were relaxed with r²SCAN+rVV10, and any other method is a single point on those. This sort of step missed our check against measurements. Against 6 measured segregation enthalpies on Si(001) and Ge(001), r²SCAN+rVV10 was off by 0.29 eV on average (53% of their mean size), and too low in 4. On the same structures the error was 0.30 eV (53%) in HSE06-D3(BJ), 0.26 eV (47%) in rev-vdW-DF2, 0.28 eV (51%) in RPBE. Of 9 differences over 0.3 eV between those cases, r²SCAN+rVV10 had the right sign in 8, and was off by 0.39 eV (72%) on average. The references are all one laboratory's, from growth that may not have reached equilibrium, and no compound was checked. RPBE has no dispersion term, so can put a state that dispersion binds, as it does a large adsorbed molecule, far too high. The methods' agreement is therefore also counted without it. "], "members": [{"member": "As", "r²SCAN+rVV10": -0.27, "HSE06-D3(BJ)": -0.25, "rev-vdW-DF2": -0.31, "RPBE": -0.31, "ωB97M-V": -0.26}, {"member": "Bi", "note": "Its own record lists a doubt.", "r²SCAN+rVV10": -1.57, "HSE06-D3(BJ)": -1.45, "rev-vdW-DF2": -1.56, "RPBE": -1.61, "ωB97M-V": -1.49}, {"member": "C", "note": "Its own record lists a doubt.", "r²SCAN+rVV10": -0.61, "HSE06-D3(BJ)": -0.94, "rev-vdW-DF2": -0.36, "RPBE": -0.43}, {"member": "N", "r²SCAN+rVV10": -0.41, "HSE06-D3(BJ)": -0.5, "rev-vdW-DF2": -0.41, "RPBE": -0.47, "ωB97M-V": -0.4}, {"member": "O", "note": "Its own record lists a doubt.", "r²SCAN+rVV10": -1.3, "HSE06-D3(BJ)": -1.51, "rev-vdW-DF2": -1.07, "RPBE": -1.17}, {"member": "S", "note": "Its own record lists a doubt. On a finer k-mesh, r²SCAN+rVV10 gives -0.95 eV. The program warned of one of its states in HSE06-D3(BJ).", "r²SCAN+rVV10": -1.0, "HSE06-D3(BJ)": -1.03, "rev-vdW-DF2": -0.79, "RPBE": -0.88}, {"member": "Se", "note": "Its own record lists a doubt. On a finer k-mesh, r²SCAN+rVV10 gives -1.13 eV. The program warned of one of its states in HSE06-D3(BJ).", "r²SCAN+rVV10": -1.19, "HSE06-D3(BJ)": -1.18, "rev-vdW-DF2": -1.02, "RPBE": -1.11}, {"member": "Si", "note": "The program warned of one of its states in HSE06-D3(BJ).", "r²SCAN+rVV10": -0.98, "HSE06-D3(BJ)": -1.07, "rev-vdW-DF2": -0.91, "RPBE": -0.97}, {"member": "Te", "note": "Its own record lists a doubt. On a finer k-mesh, r²SCAN+rVV10 gives -1.66 eV. The program warned of one of its states in HSE06-D3(BJ).", "r²SCAN+rVV10": -1.72, "HSE06-D3(BJ)": -1.63, "rev-vdW-DF2": -1.58, "RPBE": -1.69}], "agreement": {"margin": 0.03, "all methods but RPBE": {"on_each_member's_sign": {"agree": 9, "disagree": 0}, "on_each_pair's_order": {"agree": 32, "disagree": 2, "too_close_to_tell": 2}}, "all methods": {"on_each_member's_sign": {"agree": 9, "disagree": 0}, "on_each_pair's_order": {"agree": 32, "disagree": 2, "too_close_to_tell": 2}}, "HSE06-D3(BJ) against r²SCAN+rVV10": {"on_each_member's_sign": {"agree": 9, "disagree": 0}, "on_each_pair's_order": {"agree": 34, "disagree": 1, "too_close_to_tell": 1}, "mean_difference": -0.0567, "mean_absolute_difference_as_percent_of_the_mean_size": 10.9, "mean_absolute_difference_in_changes_between_members_as_percent_of_their_mean_size": 27.8}, "rev-vdW-DF2 against r²SCAN+rVV10": {"on_each_member's_sign": {"agree": 9, "disagree": 0}, "on_each_pair's_order": {"agree": 33, "disagree": 1, "too_close_to_tell": 2}, "mean_difference": 0.116, "mean_absolute_difference_as_percent_of_the_mean_size": 12.4, "mean_absolute_difference_in_changes_between_members_as_percent_of_their_mean_size": 21.6}, "ωB97M-V against r²SCAN+rVV10": {"on_each_member's_sign": {"agree": 3, "disagree": 0}, "on_each_pair's_order": {"agree": 3, "disagree": 0}, "mean_difference": 0.0333, "mean_absolute_difference_as_percent_of_the_mean_size": 4.4, "mean_absolute_difference_in_changes_between_members_as_percent_of_their_mean_size": 5.4}, "RPBE against r²SCAN+rVV10": {"on_each_member's_sign": {"agree": 9, "disagree": 0}, "on_each_pair's_order": {"agree": 34, "disagree": 1, "too_close_to_tell": 1}, "mean_difference": 0.0456, "mean_absolute_difference_as_percent_of_the_mean_size": 7.6, "mean_absolute_difference_in_changes_between_members_as_percent_of_their_mean_size": 17.1}}}, {"quantity": "the segregation energy from a deep layer to the lowest site in the second outermost layer of the atoms that it replaces, with any cover left in place, in eV", "methods_and_checks": ["Plane-wave PAW DFT on slabs in the DFT code, with no zero-point terms. The structures were relaxed with r²SCAN+rVV10, and any other method is a single point on those. This sort of step missed our check against measurements. Against 6 measured segregation enthalpies on Si(001) and Ge(001), r²SCAN+rVV10 was off by 0.29 eV on average (53% of their mean size), and too low in 4. On the same structures the error was 0.30 eV (53%) in HSE06-D3(BJ), 0.26 eV (47%) in rev-vdW-DF2, 0.28 eV (51%) in RPBE. Of 9 differences over 0.3 eV between those cases, r²SCAN+rVV10 had the right sign in 8, and was off by 0.39 eV (72%) on average. The references are all one laboratory's, from growth that may not have reached equilibrium, and no compound was checked. RPBE has no dispersion term, so can put a state that dispersion binds, as it does a large adsorbed molecule, far too high. The methods' agreement is therefore also counted without it. "], "members": [{"member": "As", "r²SCAN+rVV10": -0.17, "HSE06-D3(BJ)": -0.17, "rev-vdW-DF2": -0.16, "RPBE": -0.16, "ωB97M-V": -0.17}, {"member": "Bi", "note": "Its own record lists a doubt.", "r²SCAN+rVV10": -0.74, "HSE06-D3(BJ)": -0.71, "rev-vdW-DF2": -0.68, "RPBE": -0.67, "ωB97M-V": -0.72}, {"member": "C", "note": "Its own record lists a doubt.", "r²SCAN+rVV10": -0.34, "HSE06-D3(BJ)": -0.4, "rev-vdW-DF2": -0.31, "RPBE": -0.36}, {"member": "N", "r²SCAN+rVV10": -0.66, "HSE06-D3(BJ)": -0.68, "rev-vdW-DF2": -0.56, "RPBE": -0.56, "ωB97M-V": -0.7}, {"member": "O", "note": "Its own record lists a doubt.", "r²SCAN+rVV10": -0.56, "HSE06-D3(BJ)": -0.59, "rev-vdW-DF2": -0.59, "RPBE": -0.49}, {"member": "S", "note": "Its own record lists a doubt. On a finer k-mesh, r²SCAN+rVV10 gives -0.26 eV. The program warned of one of its states in HSE06-D3(BJ).", "r²SCAN+rVV10": -0.3, "HSE06-D3(BJ)": -0.3, "rev-vdW-DF2": -0.26, "RPBE": -0.36}, {"member": "Se", "note": "Its own record lists a doubt. On a finer k-mesh, r²SCAN+rVV10 gives -0.16 eV. The program warned of one of its states in HSE06-D3(BJ).", "r²SCAN+rVV10": -0.21, "HSE06-D3(BJ)": -0.2, "rev-vdW-DF2": -0.23, "RPBE": -0.31}, {"member": "Si", "note": "The program warned of one of its states in HSE06-D3(BJ).", "r²SCAN+rVV10": -0.53, "HSE06-D3(BJ)": -0.57, "rev-vdW-DF2": -0.5, "RPBE": -0.52}, {"member": "Te", "note": "Its own record lists a doubt. On a finer k-mesh, r²SCAN+rVV10 gives -0.35 eV. The program warned of one of its states in HSE06-D3(BJ).", "r²SCAN+rVV10": -0.39, "HSE06-D3(BJ)": -0.28, "rev-vdW-DF2": -0.5, "RPBE": -0.57}], "agreement": {"margin": 0.03, "all methods but RPBE": {"on_each_member's_sign": {"agree": 9, "disagree": 0}, "on_each_pair's_order": {"agree": 28, "disagree": 1, "too_close_to_tell": 7}}, "all methods": {"on_each_member's_sign": {"agree": 9, "disagree": 0}, "on_each_pair's_order": {"agree": 25, "disagree": 3, "too_close_to_tell": 8}}, "HSE06-D3(BJ) against r²SCAN+rVV10": {"on_each_member's_sign": {"agree": 9, "disagree": 0}, "on_each_pair's_order": {"agree": 31, "disagree": 1, "too_close_to_tell": 4}, "mean_difference": 0.0, "mean_absolute_difference_as_percent_of_the_mean_size": 7.7, "mean_absolute_difference_in_changes_between_members_as_percent_of_their_mean_size": 22.8}, "rev-vdW-DF2 against r²SCAN+rVV10": {"on_each_member's_sign": {"agree": 9, "disagree": 0}, "on_each_pair's_order": {"agree": 32, "disagree": 0, "too_close_to_tell": 4}, "mean_difference": 0.0122, "mean_absolute_difference_as_percent_of_the_mean_size": 11.0, "mean_absolute_difference_in_changes_between_members_as_percent_of_their_mean_size": 28.8}, "ωB97M-V against r²SCAN+rVV10": {"on_each_member's_sign": {"agree": 3, "disagree": 0}, "on_each_pair's_order": {"agree": 2, "disagree": 0, "too_close_to_tell": 1}, "mean_difference": -0.00667, "mean_absolute_difference_as_percent_of_the_mean_size": 3.8, "mean_absolute_difference_in_changes_between_members_as_percent_of_their_mean_size": 10.5}, "RPBE against r²SCAN+rVV10": {"on_each_member's_sign": {"agree": 9, "disagree": 0}, "on_each_pair's_order": {"agree": 31, "disagree": 2, "too_close_to_tell": 3}, "mean_difference": -0.0111, "mean_absolute_difference_as_percent_of_the_mean_size": 15.9, "mean_absolute_difference_in_changes_between_members_as_percent_of_their_mean_size": 44.2}}}]}